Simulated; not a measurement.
{"formula": "MnTcBr6", "space_group": "P-31m", "property": "band gap", "method": {"name": "HSE06, without phonons or spin–orbit coupling", "program": "dft", "known_error": "In our tests on 44 magnetic insulators of 3d metals, HSE06 missed the measured gap, mostly an edge of absorption, by 0.7 eV on average, and was usually too wide."}, "notes": ["Whether the gap is direct is judged in the zone of the magnetic cell, which is twice as large as the crystal's primitive cell and folds its bands.", "An atomic sphere holds only a third to three quarters of a 4d or 5d ion's spin.", "The remaining notes are on the crystal's structure and ground state.", "r²SCAN+U+rVV10 can choose the wrong magnetic order, or give one to a crystal that really has none."], "caution": "The crystal's structure or ground state is in some doubt; see the notes after the results.", "structure": {"cell": {"a": 6.511, "c": 6.356}, "sites": [["Mn", "1a", 0, 0, 0], ["Tc", "1b", 0, 0, 0.5], ["Br", "6k", 0.3143, 0, 0.2671]], "relaxed_in": "r²SCAN+U+rVV10 (U = 1.7 eV on Mn)", "starting_structure": "a calculated one from the Alexandria database"}, "values": {"band_gap_eV": 2.22, "gap_type": "indirect", "least_direct_gap_eV": 2.28, "sizes_of_the_largest_moments_within_atomic_spheres_μB": {"Mn": 4.49, "Tc": 2.25}}, "ground_state": {"method": "r²SCAN+U+rVV10", "program": "dft", "energy_above_hull_meV_per_atom": 29, "band_gap_eV": 1.43, "magnetic_order": "antiferromagnetic", "kind_of_order_is_decided_in_this_method": false}, "notes_on_the_results": {"notes": ["The remaining notes are on the crystal's structure and ground state.", "The crystal's relaxation began in space group C2/m with 8 atoms in the primitive cell, and ended within 0.03 Å of the higher symmetry of space group P-31m.", "The crystal lies 29 meV per atom above another structure of this formula, one from our own calculations in space group P312.", "The magnetic order is undecided, since the lowest states are too close to rank with confidence.", "The gap depends on the order: in r²SCAN+U+rVV10 and on the same k-points, another state, with a net moment of 2.0 μB per formula unit, has a gap that is 0.12 eV narrower."]}, "run_times": {"this_property": ["HSE06 single point with band energies (16 atoms, 18 k-points, bands at 8 k-points, spin-polarised): 98 s on 16 vCPUs (Intel Xeon)."]}}